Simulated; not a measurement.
{"formula": "BaHf(PO4)2", "space_group": "P-3m1", "property": "point defect", "of": {"defect": "K on Ba's site"}, "method": {"name": "r²SCAN supercell at one k-point, searched from several starting structures in PBEsol, corrected for its size, and set against HSE06's band edges", "program": "VASP 6.6.1, with our DFT code for the band edges and the permittivity, and pydefect 0.10.1 for the correction", "known_error": "Twenty-four acceptors' levels were 0.26 eV from measured ones on average, and mostly too deep; formation energies were 0.5 eV off for Schottky and Frenkel pairs, nearly all in halides, and a like calculation of neutral oxygen vacancies was 0.8 eV off."}, "notes": ["Charges from +3 to −1 were calculated, in a supercell of 96 atoms whose images lie 10.5 Å apart. There, at one mean-value k-point, away from Γ, VASP relaxed 16 defect structures with PBEsol, and then, with r²SCAN, the best at each charge that the defect held. A relaxation stops, often at its first step in the second functional, once it is predicted to gain under 4 meV more in the first or 8 meV in the second, and that gain is counted. One that runs out of steps may have up to 50 meV left. The size correction (after Kumagai and Oba) uses a static permittivity of 8.9 to 13.9 by axis.", "The band edges are HSE06's, by our DFT code, 6.3 eV apart. Aligned by the mean electrostatic potential, HSE06's valence-band top lies 0.80 eV below r²SCAN's, and its conduction-band bottom 0.38 eV above r²SCAN's, whose gap is 5.08 eV with the supercell's settings. These values leave out spin–orbit coupling, which narrows the ground state's gap by 0.02 eV. Unless it is said below, a deep level stays put while those edges move, so its depth changes by that edge's shift.", "Only the nearest neighbours are listed, so longer bonds may be left out.", "The remaining notes are on the crystal's structure and ground state.", "The gap in r²SCAN is typically 20 to 30% too narrow, by our tests."], "caution": "Some of these results are doubtful; see the notes after them.", "structure": {"cell": {"a": 5.263, "c": 7.517}, "sites": [["Ba", "1a", 0, 0, 0], ["Hf", "1b", 0, 0, 0.5], ["P", "2d", "1/3", "2/3", 0.256], ["O", "2d", "1/3", "2/3", 0.0559], ["O", "6i", 0.1752, 0.8248, 0.3292]], "relaxed_in": "r²SCAN", "starting_structure": "a calculated one from the Materials Cloud three-dimensional crystals database, as copied in the data set Massive Atomic Diversity"}, "values": {"stable_charges": null, "transition_levels": null, "formation_energy_with_fermi_level_at_valence_band_top_eV": null, "formation_energy_with_fermi_level_in_mid_gap_eV": null}, "ground_state": {"method": "r²SCAN", "program": "our DFT code", "energy_above_hull_meV_per_atom": 8, "magnetic_order": "none"}, "notes_on_the_results": {"notes": ["The defect's levels aren't settled, since at a charge of +2 a run didn't finish or didn't settle.", "The study goes on without counting those runs of the defect, so none of the numbers below is settled. Started from the distortion around one of the defect's states, the perfect supercell falls by 0.18 eV in PBEsol, and each state's energy may hold a gain of that kind. As the Fermi level rises through the gap, the defect's charge goes from 0 to −1. (0/−1) lies 0.16 eV above the valence-band top and 6.10 eV below the conduction-band bottom. At a charge of 0 the hole has a wide orbital made of the band's own states, so that hole's energy is counted from the valence-band top, and moves with it from r²SCAN to HSE06.", "At a charge of −1, it has 12 O at 2.98 to 3.21 Å and 4 P at 3.62 Å, where Ba had 12 O at 2.95 to 3.07 Å and 4 P at 3.60 Å. At a charge of 0, with one unpaired electron and 49% of the atoms' spin on eight O, it has 12 O at 2.94 to 3.23 Å, where Ba had 12 O at 2.95 to 3.07 Å.", "Formation energy, not settled: 0.23 eV with the Fermi level in mid-gap (3.20 eV at the valence-band top and −2.90 eV at the conduction-band bottom), under the conditions of growth that favour the defect most, with chemical potentials, counted from the elements at 0 K, of −3.89 eV for K and −7.01 eV for Ba, in equilibrium with O₂ gas at 1000 K and 1 bar, solid Ba₂P₂O₇ from the Materials Project and solid KHf₂(PO₄)₃ (structure by analogy). Where the energy is below zero, the defect would form until it had moved the Fermi level.", "At a charge of 0 the defect can capture an electron from the conduction-band bottom, which frees 6.10 eV. Its luminescence isn't settled, since its levels aren't, so these numbers are only for information. The atoms then move, by 1.3 amu^½ Å in mass-weighted distance, and give 0.45 eV to phonons, so the emission peaks at 5.65 eV. Of that relaxation, 0.37 eV is the correction for the cell's size, mostly for the ions' polarisation beyond it. The motion and its forces are only those within the cell. By the forces that set off that motion, the phonons' mean energy is 108 meV, and so the Huang–Rhys factor is 4.2. That makes the band 0.52 eV wide at half its height in the cold, and 0.53 eV at 300 K. The two states' parabolas cross 17.6 eV up, which is the classical barrier to capture without light. Any error in HSE06's gap passes into these energies.", "At a charge of +2 at least one starting structure didn't settle, or rearranged the whole cell, and is left out. Not every starting structure settled in the search for a distortion that traps a hole at a charge of −1, so a lower state at a charge of 0 may have been missed.", "These further numbers aren't settled. A state at a charge of +1 isn't counted, since a carrier is too loosely held for this method to be trusted on its energy. If it is counted, then by r²SCAN's own states, at +3, +2, +1, 0 and −1, (+1/0) lies 0.03 eV above the valence-band top. A carrier in a wide orbital is counted from its band edge there, and moves with it from r²SCAN to HSE06. The energy of so spread a hole depends on the cell. At its one k-point, the perfect crystal's highest filled level lies 0.02 eV below the valence-band top. At a charge of 0 the search for a trapped hole found one that is bound by 1.57 eV, but without the hole that structure relaxes in PBEsol to 0.22 eV below the counted one at −1. The distortion that traps the hole costs 1.65 eV, so that its light would peak at 3.04 eV.", "The remaining notes are on the crystal's structure and ground state.", "The crystal lies 8 meV per atom above another structure of this formula, one from the Materials Project in space group C2/m."]}, "run_times": {"this_property": ["Our DFT code, r²SCAN single point (12 atoms, 75 k-points): 4 s on 4 vCPUs (AMD EPYC).", "Our DFT code, HSE06 single point with band energies (12 atoms, 36 k-points, bands at 1 k-point): 23 s on 16 vCPUs (AMD EPYC).", "Our DFT code, r²SCAN single point with band energies (12 atoms, 144 k-points, bands at 4 k-points): 5 s on 4 vCPUs (AMD EPYC).", "Our DFT code, r²SCAN DFPT Γ-point phonons, permittivity and Born charges with their ground state (12 atoms, 75 k-points, further k-points of its own for the field's response): 17 s on 16 vCPUs (AMD EPYC).", "pydefect, finite-size charge corrections, 26 runs: 2 to 5 s each on 4 vCPUs, summing to 68 s.", "Its runs, timed or not, include those on the perfect crystal, and any on an element, but not those behind its hull of competing phases."]}}